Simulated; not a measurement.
{"material": "amorphous In₅₇Ga₃₃Si₁₀ oxide", "nominal_atomic_percent": {"Ga": 12.94, "In": 22.35, "O": 60.78, "Si": 3.92}, "how_its_cells_were_made": "The learned potential PET-MAD-S 1.6 cooled 6 melts of about 101 atoms (starting temperature 3300 to 3500 K) at 73 to 77 K/ps, with its pressure corrected to DFT's, to 45% of their starting temperature, and then to 300 K in a few ps. VASP, in r²SCAN+rVV10 without spin, then relaxed each glass's atoms and volume at 0 K. Springs kept the hot anions from pairing. So fast a quench leaves more disorder than a real glass has, and the composition may really crystallise or unmix.", "cell": "Number 6 of 6. One cell's values scatter about the glass's.", "atoms_in_the_cell": {"Ga": 13, "In": 23, "O": 62, "Si": 4}, "structure": {"method": "A learned potential's quench, last relaxed in r²SCAN+rVV10 by our DFT code.", "cubic_cell_side_angstrom": 10.856, "positions_angstrom": {"Ga": [[9.52, 7.25, 8.2], [9.62, 10.28, 0.01], [6.37, 7.6, 3.27], [0.51, 9.88, 8.11], [5.29, 1.62, 7.67], [3.91, 2.47, 5.13], [1.22, 5.3, 1.53], [4.08, 5.05, 2.95], [8.92, 5.29, 2.44], [0.62, 3.62, 6.78], [7.63, 4.73, 7.97], [8.82, 9.09, 5.73], [9.17, 2.79, 5.42]], "In": [[9.53, 0.27, 3.13], [3.04, 5.27, 6.15], [3.41, 10.74, 10.39], [2.75, 10.8, 2.69], [6.66, 2.62, 2.42], [3.6, 2.73, 0.83], [6.46, 0.2, 4.81], [8.9, 0.79, 7.58], [7.84, 7.48, 0.39], [6.36, 4.23, 5.1], [6.79, 9.31, 8.96], [3.7, 9.86, 7.42], [6.3, 10.7, 1.09], [1.29, 8.04, 10.53], [4.94, 6.54, 9.07], [0.36, 2.39, 0.6], [4.14, 7.9, 1.15], [1.02, 0.22, 5.32], [1.05, 3.19, 3.65], [2.08, 5.12, 9.3], [5.9, 7.49, 6.16], [10.65, 6.23, 5.32], [0.13, 8.24, 2.8]], "O": [[10.07, 10.8, 9.17], [4.85, 2.68, 9.95], [6.37, 5.98, 7.57], [7.73, 6.83, 2.3], [9.3, 9.22, 3.95], [5.12, 8.4, 7.89], [9.23, 7.35, 6.37], [4.32, 4.43, 4.67], [3.69, 5.28, 8.08], [10.14, 6.35, 3.31], [7.39, 0.59, 2.85], [4.99, 3.82, 1.91], [2.24, 9.57, 8.98], [2.27, 4.81, 3.01], [1.75, 3.21, 8.27], [10.69, 4.06, 2.0], [0.79, 10.24, 3.31], [6.52, 6.27, 4.66], [3.61, 1.05, 8.33], [1.03, 5.48, 6.98], [3.4, 9.03, 3.67], [7.86, 9.72, 0.05], [2.65, 9.4, 0.92], [7.01, 1.93, 0.47], [2.27, 9.41, 6.04], [1.28, 0.74, 7.46], [5.37, 10.37, 10.0], [1.5, 7.09, 1.59], [7.96, 3.92, 3.39], [10.35, 10.1, 6.46], [0.34, 5.81, 10.28], [6.89, 1.58, 8.64], [8.86, 5.48, 0.47], [5.22, 0.15, 6.51], [4.9, 3.03, 6.63], [8.1, 7.7, 9.2], [10.37, 8.74, 0.72], [10.48, 4.15, 5.1], [7.9, 3.91, 6.36], [4.3, 0.77, 1.39], [9.94, 0.81, 1.17], [4.73, 6.68, 2.66], [5.61, 2.14, 4.23], [1.31, 7.5, 4.57], [6.75, 8.92, 4.85], [1.88, 1.96, 2.05], [8.16, 1.2, 5.56], [2.87, 1.06, 4.55], [0.2, 8.1, 8.64], [5.78, 8.98, 2.1], [10.09, 3.35, 10.05], [2.12, 3.34, 5.57], [7.85, 9.82, 7.23], [5.81, 7.45, 10.65], [2.14, 4.13, 0.29], [3.11, 6.89, 10.23], [3.72, 7.23, 5.66], [10.05, 2.48, 7.08], [9.3, 5.39, 8.59], [1.87, 1.39, 10.14], [7.11, 4.03, 9.56], [10.52, 1.69, 4.34]], "Si": [[2.08, 1.66, 8.53], [6.47, 2.6, 9.93], [2.7, 8.28, 4.89], [9.81, 4.91, 10.13]]}}, "density": {"method": "The volume that VASP's r²SCAN+rVV10 gave after the learned potential's quench.", "known_error": "It was 4% from the measured density (root mean square) in 45 oxide glasses and dense films.", "g_per_cm3": 6.04}, "thermal_conductivity": {"method": "Calculated by the harmonic theory of Allen and Feldman, in r²SCAN+rVV10 without spin, by our plane-wave PAW DFT code. That relaxed the cell's atoms again at its volume, to 0.003 eV/Å, and found its force constants by perturbation theory, at 500 eV and Γ. They were interpolated to 4×4×4 wavevectors, with the long-ranged forces of the Born charges. A mode's diffusivity sums its couplings to the others by the heat flux, and we gave that sum's delta function a Gaussian's standard deviation of 1 meV, which is four spacings of the lower half of the modes. The modes have Bose–Einstein statistics, and the structure is frozen at every temperature. Anharmonicity, the long free paths of sound waves, any electrons' heat and a film's interfaces are left out.", "known_error": "It usually reads low, and it failed its check on films. For about 55 bulk oxide glasses at room temperature, it gave a median 0.8 of the measured value, and 0.65 to 1.1 for eight in ten. About a quarter of those were measured as diffusivities, which we multiplied by our own heat capacities. For 19 oxide and nitride films the median was 0.8 too, but that range was 0.5 to 1.6, and it predicted the changes between one laboratory's films no better than assuming none. In–Zn and In–Ga–Zn oxides read 0.45 to 0.75, and no oxide of Hf or Zr could be checked. Other temperatures are nearly unchecked, and the cold values can be much lower still, as Si₃N₄'s was at 100 K.", "cautions": ["Some of these results are doubtful; see the notes after them."], "at_300_k_w_per_m_k": 0.764, "along_x_y_and_z_at_300_k_w_per_m_k": [0.742, 0.722, 0.828], "by_temperature_w_per_m_k": {"100 K": 0.438, "150 K": 0.573, "200 K": 0.662, "250 K": 0.722, "300 K": 0.764, "400 K": 0.815, "500 K": 0.842, "600 K": 0.859}, "notes_on_the_results": {"cautions": ["In this cell, the Bragg reflections are near or over our limit for a glass, so there may be some crystalline order."]}}, "dielectric_response": {"method": "Perturbation theory in r²SCAN+rVV10 by our DFT code, on a shifted 2×2×2 mesh, with the ions' part from the harmonic modes at Γ. One soft mode can dominate that part in a cell.", "known_error": "These weren't themselves checked against measurements. In 356 oxide cells both constants were a median 2% above those of a method in VASP, whose static constant erred by about 25% against measured oxides. That one was 1.6 to 1.8 times too high for five of nine films with much La or Zr, and only 0.4 to 0.6 of the four highest measured constants, those of Nb₂O₅, SrTa₂O₆, LaLuO₃ and a bismuth borate.", "electronic_dielectric_constant": 3.97, "static_dielectric_constant": 15.6, "mean_born_charges_e": {"Ga": 3.01, "In": 3.25, "O": -2.05, "Si": 3.31}}, "run_times": ["r²SCAN+rVV10 relaxation, perturbation theory with a field and Allen–Feldman sums in our DFT code (102 atoms): 602 s on 16 vCPUs (AMD EPYC)."]}